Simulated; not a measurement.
{"formula": "RhGa3", "space_group": "P4_2/mnm", "property": "relaxed structure and ground state", "method": {"name": "vdW-DF3-opt2", "program": "VASP 6.6.1", "in_general": "The crystal is relaxed with density functional theory in VASP, a plane-wave PAW code, using vdW-DF3-opt2, a nonlocal van der Waals functional, with spin. DFT starts from a learned potential's guess (PET-MAD or PET-OMat) where that lies near the starting structure, and from the starting structure too where the guess goes far. A few collinear magnetic orders are tried wherever a moment survives, and the relaxation keeps the starting symmetry unless such an order lowers it. All this is at 0 K, for perfectly ordered crystals, without zero-point energy, spin–orbit coupling or a Hubbard U. VASP gives the energies, forces and stresses, and our own optimiser moves the atoms and the cell, with the stress corrected for the finite cutoff."}, "structure": {"cell": {"a": 6.517, "c": 6.638}, "sites": [["Rh", "4f", 0.1596, 0.1596, 0], ["Ga", "4c", 0, 0.5, 0], ["Ga", "8j", 0.355, 0.355, 0.2514]], "relaxed_in": "vdW-DF3-opt2", "starting_structure": "a calculated one from the Materials Project", "before_relaxation": {"space_group": "P4_2/mnm", "cell": {"a": 6.484, "c": 6.594}, "sites": [["Rh", "4f", 0.1601, 0.1601, 0], ["Ga", "4c", 0, 0.5, 0], ["Ga", "8j", 0.3571, 0.3571, 0.2493]]}}, "values": {"volume_Å3_per_atom": 17.62, "density_g_per_cm3": 7.35, "formation_energy_eV_per_atom": -0.391, "band_gap_eV": 0.0, "magnetic_order": "none"}, "notes_on_the_results": {"notes": ["Relaxed RhGa₃: space group P4_2/mnm, 16 atoms in the primitive cell, 17.62 Å³ per atom, 7.35 g/cm³", "Neighbours: Rh has 8 Ga (2 at 2.45, 2 at 2.46 and 4 at 2.58 Å) and 1 Rh at 2.94 Å. Ga1 has 2 Rh at 2.45 Å (180° apart) and 8 Ga (4 at 2.99 and 4 at 3.01 Å). Ga2 has 3 Rh (1 at 2.46 and 2 at 2.58 Å) and 5 Ga (1 at 2.67, 2 at 2.99 and 2 at 3.01 Å).", "Formation energy: −0.391 eV per atom, from fcc Rh (space group Fm-3m) and α-Ga (space group Cmce).", "Magnetism: no moments survive from a start with parallel spins.", "Band gap (vdW-DF3-opt2): none, as the valence and conduction bands overlap, by at least 0.56 eV. The density of states at the Fermi level, averaged over about 0.1 eV, is 0.19 per eV per atom."]}, "run_times": {"this_calculation": ["VASP, vdW-DF3-opt2 single point, 2 runs (16 atoms): 58 s (3×3×3 k-mesh, spin-polarised, light settings) and 1.9 min (180 k-points) on 32 vCPUs.", "The learned potential PET-OMat, finite-difference Hessian to precondition DFT's relaxation (16 atoms): 14 s on 4 vCPUs (Intel Xeon).", "VASP, vdW-DF3-opt2 relaxation (16 atoms, 5×5×5 k-mesh, 5 steps): 5.6 min on 32 vCPUs (AMD EPYC).", "VASP, vdW-DF3-opt2 single point with band energies (16 atoms, 150 k-points, bands at 229 k-points): 6.7 min on 32 vCPUs (AMD EPYC).", "Together these used 8.1 vCPU-hours."]}}